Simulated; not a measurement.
{"formula": "ScAuSb2", "space_group": "Cm", "property": "electric field gradients and quadrupole couplings", "method": {"name": "r²SCAN", "program": "dft", "known_error": "These runs use's own PAW data, which differ from the ground state's."}, "notes": ["The gradients are for atoms at rest. Vzz is the tensor's principal value of largest size. A coupling is the size of eQVzz/h, for the isotope's tabulated quadrupole moment Q (Stone, IAEA, INDC(NDS)-0833, 2021). A site's number counts its element's sites in the structure's order.", "Spin–orbit coupling is left out, which can move the gradients at and beside Au and Sb. In our tests it moved some heavy elements' by next to nothing, and Bi's in Bi₂Se₃ by over half."], "caution": "Some of these results are doubtful; see the notes after them.", "structure": {"cell": {"a": 10.929, "b": 3.931, "c": 4.31, "beta": 96.47}, "sites": [["Sc", "2a", 0, 0, 0], ["Au", "2a", 0.1891, 0, 0.5341], ["Sb", "2a", 0.4447, 0, 0.4826], ["Sb", "2a", 0.7234, 0, 0.0349]], "relaxed_in": "r²SCAN", "starting_structure": "a calculated one from the Alexandria database"}, "values": {"sites": {"Sc": {"Vzz_1e21_V_per_m2": -0.76, "asymmetry": 0.03, "isotope": "45Sc", "quadrupole_coupling_size_MHz": 4.07, "highest_NQR_line_MHz": 0.872}, "Au": {"Vzz_1e21_V_per_m2": -11.8, "asymmetry": 0.3, "Vzz_axis": "at 61° to its shortest bond (to Sb)", "isotope": "197Au", "quadrupole_coupling_size_MHz": 156, "highest_NQR_line_MHz": 79.3}, "Sb1": {"Vzz_1e21_V_per_m2": 49.0, "asymmetry": 0.41, "isotope": "121Sb", "quadrupole_coupling_size_MHz": 643, "highest_NQR_line_MHz": 187}, "Sb2": {"Vzz_1e21_V_per_m2": -35.3, "asymmetry": 0.43, "isotope": "121Sb", "quadrupole_coupling_size_MHz": 464, "highest_NQR_line_MHz": 135}}}, "ground_state": {"method": "r²SCAN", "program": "dft", "energy_above_hull_meV_per_atom": 98, "magnetic_order": "none"}, "notes_on_the_results": {"notes": ["By Löwdin's projections in the DFT code, Au's d orbitals hold 9.63 electrons, and dxy + dx²−y² − (dxz + dyz)/2 − dz² is +0.03, with z along the axis of Vzz. These counts move charge from anions to cations, so they compare only between sites with like neighbours, and to about 0.03 electron. A positive imbalance makes Vzz more positive, but uneven p orbitals, which aren't counted, often outweigh it.", "The gradient at Au is less sure than the known error says. Those of linear gold(I) were 11 to 38% too small, and those of square-planar gold(III) up to 1.9 mm/s off, most of all where the measured one is near zero.", "At Sc, Sb1 and Sb2, a coarser mesh of k-points may change the gradient by up to a quarter, or by 0.04 × 10²¹ V/m² where it is small."]}, "run_times": {"this_property": ["r²SCAN single point with electric field gradients (4 atoms, 11,520 k-points): 1.9 min on 16 vCPUs (Intel Xeon).", "r²SCAN single point with electric field gradients on a coarser k-mesh as a check (4 atoms, 4,680 k-points): 3.3 min on 4 vCPUs (Intel Xeon).", "r²SCAN single point (4 atoms, 2,376 k-points): 23 s on 16 vCPUs (AMD EPYC).", "Together these used 50 vCPU-minutes."]}}